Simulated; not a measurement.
{"formula": "Ni5Pd2Pt2", "space_group": "C2/m", "property": "plasma frequency and Fermi velocity", "method": {"name": "r²SCAN", "program": "The DFT code and BoltzTraP2 26.3.1", "known_error": "In our tests on 28 metals, its plasma frequencies missed the measured ones by 13% in the median and were mostly too high, most of all in the magnets Fe and FeSn, at 1.7 and 2.6 times the measured."}, "notes": ["BoltzTraP2 interpolated the bands from 10784 irreducible k-points. The sums over the Fermi surface are at 300 K, without spin–orbit coupling. The plasma frequency is Drude's, unscreened. All electrons are taken to have one mean free path λ, which isn't calculated. Correlations that make electrons heavier are left out.", "These are the figures of the magnetic order that is given, and can change much with that order.", "The remaining notes are on the crystal's structure and ground state.", "r²SCAN can give a metal moments that are too large, or that the real one lacks, and can choose the wrong order."], "values": {"plasma_frequency_eV": 5.45, "rms_fermi_velocity_1e5_m_per_s": 3.65, "resistivity_times_mean_free_path_1e-16_ohm_m2": 8.45, "lowest_plasma_frequency_eV": 5.3, "highest_plasma_frequency_eV": 5.68, "resistivity_times_mean_free_path_along_best_axis_1e-16_ohm_m2": 7.85, "resistivity_times_mean_free_path_along_worst_axis_1e-16_ohm_m2": 9.53, "spin_polarisation_of_current_percent": 42}, "structure": {"cell": {"a": 11.029, "b": 3.752, "c": 5.85, "beta": 108.56}, "sites": [["Ni", "2a", 0, 0, 0], ["Ni", "4i", 0.2187, 0, 0.3163], ["Ni", "4i", 0.3332, 0, 0.0049], ["Pd", "4i", 0.1204, 0, 0.6779], ["Pt", "4i", 0.4374, 0, 0.6784]], "relaxed_in": "r²SCAN", "starting_structure": "a calculated one from the Alexandria database"}, "ground_state": {"method": "r²SCAN", "program": "dft", "energy_above_hull_meV_per_atom": 31, "magnetic_order": "ferromagnetic"}, "notes_on_the_results": {"notes": ["The plasma frequency is 5.68 eV at 9° from a, 5.37 along b and 5.30 at 9° from the normal to the ab plane, with a root mean square of 5.45.", "The resistivity times λ is 7.85 × 10⁻¹⁶ Ω m² along b, 8.14 at 5° from a and 9.53 at 5° from the normal to the ab plane, with a harmonic mean of 8.45.", "The mean plasma frequency is 4.60 eV for the majority spin and 2.93 eV for the minority spin, which add in squares. In these sums the two spins have 0.13 and 0.96 states per eV and atom, with root-mean-square velocities of 8.94 and 2.09 × 10⁵ m/s. With one relaxation time, the current's spin polarisation is 42%, in favour of the majority spin."]}, "run_times": {"this_property": ["r²SCAN single point with band energies, 45 runs (9 atoms, 784 k-points, spin-polarised): from 31 s (bands at 186 k-points) to 94 s (bands at 431 k-points) on 16 vCPUs, summing to 37 min.", "BoltzTraP2, band interpolation and Boltzmann transport, 3 runs (9 atoms, 18 bands): from 34 s (468 irreducible k-points) to 53 s (1,405 irreducible k-points) on 4 vCPUs, summing to 2.0 min.", "BoltzTraP2, band interpolation and Boltzmann transport, 2 runs (9 atoms, 18 bands): 64 s (3,630 irreducible k-points) and 5.9 min (10,784 irreducible k-points) on 32 vCPUs (AMD EPYC).", "Together these used 14 vCPU-hours."]}}